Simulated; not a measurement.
{"formula": "Y3Mg3Au2Al", "space_group": "P-62m", "property": "orbital make-up of the electronic states", "method": {"name": "r²SCAN, with Löwdin's projections of the states", "program": "our DFT code", "known_error": "In our tests on 61 crystals, our DFT code and VASP agreed within 0.05 eV on a centre and 1 point on a share nine times in ten, but another choice of orbitals often changes a share by 10 to 60% of itself, and typically moves a centre by 0.1 eV, or by 0.3 for an early metal's d and 0.7 for a metal's p."}, "notes": ["Our DFT code projects the states on free atoms' orbitals, made orthogonal by Löwdin's method, and our own script averages over energy, so counts and shares are approximate.", "A shell's centre is the mean energy of the middle 80% of its filled states, over all its element's atoms, and its marks are the means around their 10% and 90% points. Its count includes its share of the bonds, so a formally empty shell has one too.", "Energies are from the Fermi level, and states are counted down to −12 eV, or −17 for Y 4d and Al 3p. A shell may have gaps between its marks, so its centre is a mean and needn't be a level. Weight in a distant band can pull a mark far out, and the centre too.", "Densities of states are of both spins, and are converged to about 5%, except beside narrow peaks and in dips. Those at the Fermi level are averaged over about 0.1 eV, so beside a steep edge they take in its tail.", "The rest of the states lies in shells that aren't named, such as most elements' outer s, or in no orbital, as between the atoms. Most metals' empty p shells aren't projected on, so their neighbours' counts and shares take in part of that weight.", "The d shell of Y is wide enough to take in part of the neighbours' states, so its weight in the filled states and at the Fermi level can be too high.", "These states are calculated without spin–orbit coupling, which would split Au 5d."], "values": {"filled_shells": {"Y 4d": {"electrons_per_atom": 2.3, "centre_eV": -1.94, "lower_mark_eV": -5.2, "upper_mark_eV": -0.2}, "Au 5d": {"electrons_per_atom": 9.6, "centre_eV": -5.05, "lower_mark_eV": -5.4, "upper_mark_eV": -4.7}, "Al 3p": {"electrons_per_atom": 3.3, "centre_eV": -2.04, "lower_mark_eV": -4.4, "upper_mark_eV": -0.4}}, "states_at_the_fermi_level_per_eV_per_atom": 0.69, "mean_states_per_eV_per_atom_in_ranges_from_the_fermi_level": {"−1.5 to 0 eV": 0.59, "−0.3 to 0 eV": 0.58, "0 to 0.3 eV": 0.63, "0 to 1.5 eV": 0.61}, "shares_at_the_fermi_level_percent": {"Y 4d": 54, "Al 3p": 11, "Au 5d": 2, "the rest": 33}, "states_at_the_fermi_level_per_eV_per_atom_of_its_element": {"Y 4d": 1.12, "Au 5d": 0.062, "Al 3p": 0.71}}, "structure": {"cell": {"a": 7.636, "c": 4.104}, "sites": [["Y", "3f", 0.4162, 0, 0], ["Mg", "3g", 0.7512, 0, 0.5], ["Au", "2d", "1/3", "2/3", 0.5], ["Al", "1a", 0, 0, 0]], "relaxed_in": "r²SCAN", "starting_structure": "a calculated one from the Open Quantum Materials Database"}, "ground_state": {"method": "r²SCAN", "program": "our DFT code", "energy_above_hull_meV_per_atom": 45, "magnetic_order": "none"}, "notes_on_the_results": {"notes": ["Within 1.5 eV of the Fermi level the density of states, per eV and atom and averaged over about 0.1 eV, is highest (0.95) at −0.50 eV. It stays above half of that from −0.83 to +0.28 eV. Within 1.5 eV of the Fermi level it is lowest (0.33) at +0.50 eV."]}, "run_times": {"this_property": ["Our DFT code, r²SCAN single point with density of states (9 atoms, 324 k-points, 1,600-point k-mesh for the density of states): 22 s on 16 vCPUs (AMD EPYC)."]}}